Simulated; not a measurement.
{"material": "P-6m2 WN(10-10) on Cmcm Pd₃S(001)", "family": "joints between two conductors", "design": {"substrate": "Pd3S", "film": "WN", "fit": 1}, "method": "One abrupt interface between two stoichiometric slabs in vacuum, at 0 K, with the film strained to the substrate. Indices are on the axes of each space group's standard setting. Each crystal was relaxed beforehand in r²SCAN+rVV10 in VASP. The learned potential PET-MAD ranked its faces and endings, and with D3 chose the arrangement, and but for magnetic metals and some other magnets set the film's thinning and inner displacements and each slab's far face, which DFT holds as they are. r²SCAN+rVV10 in our DFT code (PAW, 480 eV, dipole correction) relaxed up to 6 Å on each side of the interface, and the same atoms of each slab alone, for up to three pairs of endings. The values are those of the pair with the highest work of separation less the cost of its two cuts, which is the potential's less what the bare slabs gain in DFT. That pair's bare substrate is then looked up in a table, made once beforehand, of the slabs that this library's calculations relaxed for the same cut of that face. The lowest in the same cell and on the same k-mesh is taken, unless one on another mesh, or in a smaller cell that tiles this one, is clearly lower. Any with more paired anions is passed over. The table's slab is run as it stands, in this cell and on this k-mesh, and here it's 0.17 J/m² lower than the search's own. So the work of separation, the substrate's bare levels and the contact potential are that slab's. The bare film is the search's own, and may not be its lowest.", "check_against_measurements": {"summary": "The works were compared with published values for 30 pairs. The 6 pairs of solid elements, whose values rest on estimated surface energies, were 0.27 J/m² off (root mean square), but the 24 of a metal on a carbide, nitride or boride, mostly measured as liquid drops and then raised by 28% (the median by which the solid metals' calculated surface energies exceed their liquids' measured surface tensions), were 1.3 J/m² too high on average, and their differences hardly beat predicting none (1.15 against 1.26 J/m²). The work functions of 41 faces, nearly all of elements, were 0.31 eV off, and 0.11 eV too low on average. Works between other compounds, and the distance, are unchecked. About a fifth of the library was added after this comparison: most of its magnets, ordered alloys and semimetals, every crystal of over 24 atoms, and those with Pr, Nd or a noble gas.", "properties": {"work of separation": {"bar": "missed, with an error in a change of 1.18 J/m², against a bar of 0.45 and 1.44 for predicting no change", "least_change_taken_as_resolved": "1.45 J/m²"}, "contact potential": {"bar": "missed, with an error in a change of 0.41 eV, against a bar of 0.30 and 0.82 for predicting no change", "least_change_taken_as_resolved": "0.45 eV"}}}, "warnings": ["Nothing tests how far the two crystals would react in time, or whether this interface could be grown. Other faces, endings or oxygen contents can give very different values."], "caution": "Some of these results are doubtful; see the notes after them.", "substrate": {"formula": "Pd3S", "space_group": "Cmcm", "lattice_lengths_A": [7.367, 5.358, 6.299], "face": "(001)", "cells_in_the_ending": 1, "outer_planes_before_relaxing": "Pd, Pd₂S at 1.6 Å", "on_the_relaxed_bare_face": "each element's outermost atom lies at a depth of 0.0 Å for Pd and 0.2 Å for S", "bare_work_function_eV": null}, "film": {"formula": "WN", "space_group": "P-6m2", "lattice_lengths_A": [2.845, 2.845, 2.888], "face": "(10-10)", "cells_in_the_ending": 1, "outer_planes_before_relaxing": "N, W at 0.8 Å, N at 2.5 Å", "on_the_relaxed_bare_face": "each element's outermost atom lies at a depth of 0.0 Å for N and 0.7 Å for W", "note": "The lattice lengths are the unstrained crystal's, and the bare levels the strained film's.", "bare_work_function_eV": 5.21}, "fit": "12 cells of WN(10-10) on 5 of Pd₃S(001), with [0001] along [1-30], in 98.7 Å² and 200 atoms; the film is strained by +4.1% and −3.8% in the plane and +0.3% along its normal", "values": {"work_of_separation_J_per_m2": 1.55, "shortest_distance_across_A": 2.03, "contact_potential_eV": null}, "standard_errors": {}, "definitions": {"work_of_separation_J_per_m2": "The energy to part the interface into two relaxed slabs, with the film still strained.", "shortest_distance_across_A": "The shortest distance between an atom of the substrate and one of the film.", "contact_potential_eV": "The film's work function less the substrate's, on the bare faces that join."}, "search": ["the learned potential PET-MAD, with D3's dispersion, relaxed 32 placings of 2 pairs of endings, and has a work of separation of 1.57 J/m² for this one, against its own bare slabs", "Pd₃S ends, before relaxing and in one cell of its face, in Pd, Pd₂S at 1.6 Å", "WN ends, before relaxing and in one cell of its face, in N, W at 0.8 Å, N at 2.5 Å"], "other_endings": ["with Pd₃S ending in Pd₂S, Pd at 1.6 Å, the search's own cells rank 0.93 J/m² behind in the same DFT, and that pair was taken no further"], "bonding": "shortest distance across 2.03 Å (N–Pd, the film's atom first); contacts within 1.17 times their covalent radii and 0.7 Å of both atoms' shortest: N–Pd 7.1 per nm² at 2.03–2.35 Å, W–Pd 4.1 per nm² at 2.61–2.83 Å", "structure": {"cell_A": [[-7.706, 4.333, 0.0], [-7.36, -8.666, 0.0], [0.0, 0.0, 38.4]], "symbols": "Pd Pd S Pd Pd Pd S Pd Pd Pd S Pd Pd Pd S Pd Pd Pd S Pd Pd Pd S Pd Pd Pd S Pd Pd Pd S Pd Pd Pd S Pd Pd Pd S Pd Pd Pd S Pd Pd Pd S Pd Pd Pd S Pd Pd Pd S Pd Pd Pd S Pd Pd Pd S Pd Pd Pd S Pd Pd Pd S Pd Pd Pd S Pd Pd Pd S Pd W N W N W N W N W N W N W N W N W N W N W N W N W N W N W N W N W N W N W N W N W N W N W N W N W N W N W N W N W N W N W N W N W N W N W N W N W N W N W N W N W N W N W N W N W N W N W N W N W N W N W N W N W N W N W N W N W N W N W N W N", "substrate_atoms": 80, "positions_from_the_learned_potential_A": [[-9.09, -2.44, 7.78], [-6.79, -0.76, 7.78], [-6.88, -3.06, 7.52], [-10.49, -4.36, 9.19], [-5.89, -1.98, 10.76], [-8.21, -3.66, 10.76], [-8.12, -1.35, 10.79], [-10.51, -4.33, 12.34], [-9.16, -2.33, 13.88], [-6.87, -0.68, 13.91], [-6.92, -2.99, 13.92], [-10.52, -4.26, 15.41], [-5.92, -1.93, 17.11], [-8.27, -3.64, 16.88], [-8.15, -1.37, 17.0], [-10.7, -4.83, 18.62], [-7.69, 1.89, 7.78], [-12.74, -5.1, 7.78], [-5.48, 1.27, 7.52], [-9.08, -0.03, 9.19], [-4.49, 2.35, 10.76], [-6.81, 0.67, 10.76], [-6.71, 2.98, 10.79], [-9.11, -0.0, 12.34], [-7.77, 1.97, 13.91], [-12.82, -5.0, 13.9], [-5.53, 1.34, 13.91], [-9.17, 0.02, 15.5], [-4.63, 2.43, 16.62], [-6.82, 0.68, 16.97], [-6.83, 2.96, 17.06], [-9.0, -0.09, 18.6], [-4.54, -2.44, 7.78], [-2.23, -0.76, 7.78], [-10.03, 1.27, 7.52], [-5.93, -4.36, 9.19], [-9.04, 2.35, 10.76], [-3.65, -3.66, 10.76], [-3.56, -1.35, 10.79], [-5.96, -4.33, 12.34], [-4.61, -2.35, 13.87], [-2.3, -0.67, 13.91], [-10.1, 1.37, 13.91], [-5.9, -4.3, 15.53], [-9.13, 2.39, 17.09], [-3.69, -3.62, 17.23], [-3.64, -1.26, 17.23], [-6.32, -4.27, 18.64], [-10.5, -6.77, 7.78], [-8.19, -5.1, 7.78], [-8.28, -7.4, 7.52], [-4.53, -0.03, 9.19], [-7.3, -6.32, 10.76], [-2.25, 0.67, 10.76], [-9.52, -5.69, 10.79], [-4.55, -0.0, 12.34], [-10.57, -6.7, 13.9], [-8.23, -4.99, 13.92], [-8.33, -7.31, 13.89], [-4.56, -0.08, 15.47], [-7.3, -6.32, 16.96], [-2.26, 0.73, 16.91], [-9.5, -5.66, 16.92], [-4.52, 0.45, 18.58], [-5.94, -6.77, 7.78], [-11.34, -0.76, 7.78], [-11.43, -3.06, 7.52], [-7.68, 4.31, 9.19], [-10.45, -1.98, 10.76], [-12.76, -3.66, 10.76], [-4.97, -5.69, 10.79], [0.0, 0.0, 12.34], [-6.02, -6.67, 13.94], [-11.42, -0.65, 13.89], [-11.51, -2.94, 13.86], [-7.71, 4.31, 15.47], [-10.52, -1.99, 17.09], [-12.76, -3.6, 17.0], [-5.01, -5.6, 17.2], [-14.83, -4.25, 18.69], [-13.62, -4.96, 30.88], [-8.14, 3.16, 30.15], [-6.85, 2.44, 28.51], [-8.74, 1.9, 27.65], [-13.61, -4.96, 26.04], [-8.14, 3.16, 25.2], [-6.86, 2.44, 23.55], [-8.73, 1.89, 22.76], [-13.61, -4.98, 21.11], [-8.15, 3.17, 20.42], [-8.48, -7.85, 30.88], [-3.0, 0.27, 30.15], [-1.71, -0.45, 28.51], [-3.6, -0.99, 27.65], [-8.48, -7.85, 26.04], [-3.0, 0.27, 25.2], [-1.72, -0.45, 23.57], [-3.62, -0.97, 22.79], [-8.48, -7.83, 21.13], [-3.0, 0.26, 20.41], [-11.05, -6.41, 30.88], [-5.57, 1.72, 30.15], [-4.28, 0.99, 28.51], [-6.17, 0.45, 27.65], [-11.05, -6.41, 26.04], [-5.57, 1.72, 25.2], [-4.29, 1.0, 23.56], [-6.16, 0.44, 22.77], [-11.03, -6.42, 21.09], [-5.55, 1.68, 20.37], [-2.32, -1.71, 30.88], [-4.2, -2.26, 30.15], [-2.91, -2.98, 28.51], [-4.8, -3.52, 27.65], [-2.31, -1.71, 26.04], [-4.2, -2.26, 25.2], [-2.91, -2.98, 23.57], [-4.8, -3.52, 22.78], [-2.33, -1.68, 21.14], [-4.18, -2.27, 20.45], [-4.89, -0.27, 30.88], [-6.77, -0.81, 30.15], [-5.48, -1.53, 28.51], [-7.37, -2.08, 27.65], [-4.88, -0.27, 26.04], [-6.77, -0.81, 25.2], [-5.49, -1.54, 23.59], [-7.36, -2.09, 22.78], [-4.89, -0.29, 21.13], [-6.76, -0.83, 20.45], [-7.46, 1.18, 30.88], [-9.34, 0.63, 30.15], [-8.05, -0.09, 28.51], [-9.93, -0.63, 27.65], [-7.45, 1.18, 26.04], [-9.34, 0.63, 25.2], [-8.04, -0.09, 23.55], [-9.91, -0.66, 22.77], [-7.44, 1.16, 21.11], [-9.37, 0.71, 20.45], [-11.22, 0.09, 30.88], [-5.4, -4.78, 30.15], [-11.82, -1.17, 28.51], [-5.99, -6.05, 27.65], [-11.22, 0.09, 26.04], [-5.4, -4.78, 25.2], [-11.82, -1.17, 23.56], [-6.01, -6.04, 22.77], [-11.21, 0.1, 21.14], [-5.36, -4.8, 20.45], [-6.08, -2.8, 30.88], [-7.97, -3.34, 30.15], [-6.68, -4.06, 28.51], [-8.56, -4.6, 27.65], [-6.08, -2.8, 26.04], [-7.97, -3.34, 25.2], [-6.69, -4.06, 23.55], [-8.57, -4.6, 22.76], [-6.07, -2.78, 21.12], [-7.93, -3.35, 20.39], [-8.65, -1.35, 30.88], [-10.54, -1.9, 30.15], [-9.25, -2.62, 28.51], [-11.13, -3.16, 27.65], [-8.65, -1.35, 26.04], [-10.53, -1.9, 25.2], [-9.25, -2.61, 23.58], [-11.11, -3.19, 22.77], [-8.64, -1.38, 21.11], [-10.54, -1.9, 20.43], [-12.42, -2.44, 30.88], [-6.6, -7.31, 30.15], [-13.01, -3.7, 28.51], [-14.9, -4.24, 27.65], [-12.42, -2.44, 26.04], [-6.59, -7.31, 25.2], [-13.02, -3.7, 23.56], [-14.9, -4.24, 22.77], [-12.4, -2.42, 21.13], [-6.6, -7.29, 20.41], [-7.28, -5.32, 30.88], [-9.16, -5.87, 30.15], [-7.88, -6.59, 28.51], [-9.76, -7.13, 27.65], [-7.28, -5.32, 26.04], [-9.16, -5.87, 25.2], [-7.89, -6.59, 23.57], [-9.78, -7.12, 22.77], [-7.29, -5.32, 21.11], [-9.15, -5.87, 20.42], [-9.85, -3.88, 30.88], [-11.73, -4.42, 30.15], [-10.45, -5.15, 28.51], [-12.33, -5.69, 27.65], [-9.85, -3.88, 26.04], [-11.73, -4.42, 25.2], [-10.45, -5.15, 23.55], [-12.32, -5.71, 22.74], [-9.83, -3.87, 21.11], [-11.74, -4.39, 20.4]], "relaxed_positions_A": [[-9.09, -2.44, 7.78], [-6.79, -0.76, 7.78], [-6.88, -3.06, 7.52], [-10.49, -4.36, 9.19], [-5.89, -1.98, 10.76], [-8.21, -3.66, 10.76], [-8.12, -1.35, 10.79], [-10.51, -4.33, 12.34], [-9.18, -2.3, 13.89], [-6.88, -0.64, 13.92], [-6.93, -2.98, 13.91], [-10.51, -4.23, 15.42], [-5.89, -1.93, 17.1], [-8.25, -3.64, 16.92], [-8.12, -1.34, 17.0], [-10.75, -4.79, 18.62], [-7.69, 1.89, 7.78], [-12.74, -5.1, 7.78], [-5.48, 1.27, 7.52], [-9.08, -0.03, 9.19], [-4.49, 2.35, 10.76], [-6.81, 0.67, 10.76], [-6.71, 2.98, 10.79], [-9.11, 0.0, 12.34], [-7.8, 2.0, 13.93], [-12.83, -4.97, 13.92], [-5.55, 1.34, 13.9], [-9.16, 0.03, 15.51], [-4.6, 2.44, 16.62], [-6.81, 0.71, 16.99], [-6.79, 3.03, 17.06], [-8.98, -0.05, 18.64], [-4.54, -2.44, 7.78], [-2.23, -0.76, 7.78], [-10.03, 1.27, 7.52], [-5.93, -4.36, 9.19], [-9.04, 2.35, 10.76], [-3.65, -3.66, 10.76], [-3.56, -1.35, 10.79], [-5.96, -4.33, 12.34], [-4.64, -2.32, 13.9], [-2.32, -0.64, 13.92], [-10.11, 1.37, 13.91], [-5.91, -4.29, 15.52], [-9.1, 2.42, 17.14], [-3.65, -3.62, 17.18], [-3.64, -1.24, 17.24], [-6.27, -4.25, 18.63], [-10.5, -6.77, 7.78], [-8.19, -5.1, 7.78], [-8.28, -7.4, 7.52], [-4.53, -0.03, 9.19], [-7.3, -6.32, 10.76], [-2.25, 0.67, 10.76], [-9.52, -5.69, 10.79], [-4.55, 0.0, 12.34], [-10.6, -6.65, 13.92], [-8.25, -4.96, 13.9], [-8.35, -7.3, 13.88], [-4.57, -0.04, 15.47], [-7.27, -6.31, 17.0], [-2.27, 0.75, 16.93], [-9.48, -5.63, 16.94], [-4.53, 0.51, 18.59], [-5.94, -6.77, 7.78], [-11.34, -0.76, 7.78], [-11.43, -3.06, 7.52], [-7.68, 4.31, 9.19], [-10.45, -1.98, 10.76], [-12.76, -3.66, 10.76], [-4.97, -5.69, 10.79], [0.0, 0.0, 12.34], [-6.04, -6.64, 13.95], [-11.42, -0.62, 13.9], [-11.52, -2.93, 13.86], [-7.73, 4.35, 15.46], [-10.48, -1.99, 17.19], [-12.76, -3.6, 17.02], [-4.98, -5.6, 17.16], [-14.87, -4.17, 18.71], [-13.68, -4.93, 30.86], [-8.2, 3.19, 30.13], [-6.91, 2.47, 28.49], [-8.8, 1.93, 27.63], [-13.68, -4.93, 26.02], [-8.2, 3.19, 25.18], [-6.78, 2.46, 23.51], [-8.68, 1.87, 22.78], [-13.64, -4.97, 21.12], [-8.17, 3.19, 20.41], [-8.54, -7.82, 30.86], [-3.06, 0.3, 30.13], [-1.78, -0.42, 28.49], [-3.66, -0.96, 27.63], [-8.54, -7.82, 26.02], [-3.06, 0.31, 25.18], [-1.7, -0.5, 23.54], [-3.74, -0.93, 22.75], [-8.51, -7.83, 21.09], [-3.01, 0.25, 20.36], [-11.11, -6.37, 30.86], [-5.63, 1.75, 30.13], [-4.35, 1.03, 28.49], [-6.23, 0.49, 27.63], [-11.11, -6.37, 26.02], [-5.63, 1.75, 25.18], [-4.3, 0.94, 23.52], [-6.22, 0.45, 22.72], [-11.06, -6.46, 20.98], [-5.63, 1.68, 20.28], [-2.38, -1.68, 30.86], [-4.26, -2.22, 30.13], [-2.97, -2.94, 28.49], [-4.86, -3.49, 27.63], [-2.38, -1.68, 26.02], [-4.26, -2.22, 25.18], [-3.04, -2.82, 23.54], [-4.95, -3.38, 22.77], [-2.37, -1.69, 21.16], [-4.23, -2.23, 20.41], [-4.95, -0.24, 30.86], [-6.83, -0.78, 30.13], [-5.54, -1.5, 28.49], [-7.43, -2.04, 27.63], [-4.95, -0.23, 26.02], [-6.83, -0.78, 25.18], [-5.61, -1.48, 23.56], [-7.45, -2.07, 22.74], [-4.94, -0.29, 21.05], [-6.79, -0.86, 20.38], [-7.52, 1.21, 30.86], [-9.4, 0.67, 30.13], [-8.11, -0.06, 28.49], [-10.0, -0.6, 27.63], [-7.51, 1.21, 26.02], [-9.4, 0.67, 25.18], [-8.14, -0.05, 23.56], [-9.86, -0.84, 22.71], [-7.49, 1.18, 21.09], [-9.42, 0.71, 20.46], [-11.28, 0.13, 30.86], [-5.46, -4.75, 30.13], [-11.88, -1.14, 28.49], [-6.06, -6.01, 27.63], [-11.28, 0.13, 26.02], [-5.46, -4.75, 25.18], [-11.88, -1.0, 23.54], [-6.12, -5.9, 22.77], [-11.26, 0.11, 21.21], [-5.38, -4.76, 20.43], [-6.15, -2.76, 30.86], [-8.03, -3.31, 30.13], [-6.74, -4.03, 28.49], [-8.63, -4.57, 27.63], [-6.14, -2.76, 26.02], [-8.03, -3.31, 25.18], [-6.78, -4.02, 23.55], [-8.63, -4.59, 22.71], [-6.13, -2.76, 21.05], [-8.01, -3.32, 20.32], [-8.72, -1.32, 30.86], [-10.6, -1.86, 30.13], [-9.31, -2.58, 28.49], [-11.19, -3.12, 27.63], [-8.71, -1.32, 26.02], [-10.6, -1.86, 25.18], [-9.32, -2.65, 23.56], [-11.05, -3.4, 22.72], [-8.7, -1.4, 21.03], [-10.6, -1.95, 20.41], [-12.48, -2.4, 30.86], [-6.66, -7.28, 30.13], [-13.08, -3.67, 28.49], [-14.96, -4.21, 27.63], [-12.48, -2.4, 26.02], [-6.66, -7.28, 25.18], [-13.07, -3.55, 23.52], [-14.98, -4.09, 22.77], [-12.44, -2.41, 21.18], [-6.62, -7.21, 20.38], [-7.35, -5.29, 30.86], [-9.23, -5.83, 30.13], [-7.94, -6.56, 28.49], [-9.82, -7.1, 27.63], [-7.34, -5.29, 26.02], [-9.23, -5.83, 25.18], [-7.95, -6.55, 23.57], [-9.8, -7.15, 22.74], [-7.33, -5.31, 21.05], [-9.14, -5.92, 20.36], [-9.91, -3.85, 30.86], [-11.8, -4.39, 30.13], [-10.51, -5.11, 28.49], [-12.39, -5.65, 27.63], [-9.91, -3.85, 26.02], [-11.79, -4.39, 25.18], [-10.48, -5.2, 23.52], [-12.21, -5.91, 22.66], [-9.89, -3.9, 21.03], [-11.8, -4.43, 20.36]], "largest_force_eV_per_A": 0.041}, "notes_on_the_results": {"warnings": ["Alone, the slab of Pd₃S has rearranged, moving an atom of Pd by 2.4 Å. Its bare levels are that slab's, and the work is measured against it.", "The method joins the film to the table's slab again only where under 0.5 J/m² of work is left, so this joined cell is the search's own, and may not be the lowest. A lower one would have a higher work, and could have another line-up and dipole.", "The comparison with measurements had each search's own bare slabs and joined cell, so it doesn't test a work that is found this way."], "why_null": "Values of bare_work_function_eV and contact_potential_eV that aren't known to be sound are left out."}, "run_times": ["structure search with the learned potential PET-MAD and D3 (200 atoms): 441 s on 16 vCPUs (AMD EPYC).", "r²SCAN+rVV10 relaxation of a slab in our DFT code, 5 runs (80 to 200 atoms): 83 to 1,908 s each on 16 vCPUs (Intel Xeon).", "r²SCAN+rVV10 single point of a slab in our DFT code, 2 runs (200 atoms): 268 to 355 s each on 60 vCPUs (AMD EPYC, Intel Xeon).", "r²SCAN+rVV10 single point of a slab in our DFT code, 3 runs (80 to 120 atoms): 80 to 193 s each on 16 vCPUs (Intel Xeon).", "r²SCAN+rVV10 single point of the table's slab in our DFT code (80 atoms): 110 s on 16 vCPUs (AMD EPYC)."]}